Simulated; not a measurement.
{"formula": "La12ScAl3", "space_group": "P4/mmm", "property": "optical response and colour of a metal", "method": {"name": "r²SCAN", "program": "dft", "known_error": "In our tests on 21 metals, its reflectance near 633 nm missed the measured one by 4 percentage points in the median, but by 19 to 28 in copper, TiN and AuAl₂, and in an earlier test by 38 in VN."}, "notes": ["The spectrum is that of independent particles, without local fields or spin–orbit coupling. The free electrons' damping isn't calculated, but taken as 0.1 eV. The transitions between bands are smeared by 0.1 eV, and their lifetimes, which would smooth peaks and dips, are left out.", "A reflectance is a flat surface's at normal incidence, and the colour is that of its mirror reflection in daylight. They and ε are means over polarisations. The film is free-standing and has that mean ε, and the sunlight is AM1.5G. The sphere is far smaller than the wavelength, and a value for a range is a mean over photon energy.", "r²SCAN misplaces the f levels of La, so the transitions from or to them are unreliable.", "The lowest plasmon is taken as the first energy at which ε₁ rises through zero with an ε₂ under 2, or under 5 if that zero is sharp. The strongest peak of energy loss can lie far higher. Over 8 eV ε₁ often grazes zero, so the plasmon can be many eV wide, and another zero could have counted. Its energy hasn't been tested against measurement."], "structure": {"cell": {"a": 5.018, "c": 20.173}, "sites": [["La", "1a", 0, 0, 0], ["La", "1b", 0, 0, 0.5], ["La", "2g", 0, 0, 0.2531], ["La", "4i", 0, 0.5, 0.1298], ["La", "4i", 0, 0.5, 0.3765], ["Sc", "1c", 0.5, 0.5, 0], ["Al", "1d", 0.5, 0.5, 0.5], ["Al", "2h", 0.5, 0.5, 0.2542]], "relaxed_in": "r²SCAN", "starting_structure": "a calculated one from the Alexandria database"}, "values": {"unscreened_plasma_energy_of_free_electrons_eV": 2.98, "least_unscreened_plasma_energy_over_polarisations_eV": 2.77, "polarisation_of_plasmon_and_onset": "across c", "lowest_plasmon_eV": 10.27, "interband_onset_eV": null, "reflectance_percent": {"450 nm": 70, "550 nm": 71, "633 nm": 70, "650 nm": 70}, "permittivity_at_633_nm": {"ε1": -16, "ε2": 27}, "interband_ε2": {"0.5 eV": 82, "0.75 eV": 60, "1 eV": 50, "1.25 eV": 46, "1.5 eV": 38, "2 eV": 26, "3 eV": 8.6, "5 eV": 5.8}, "plasmonic_quality_−ε1/ε2_at_633_nm": 0.57, "colour_CIELAB": {"L*": 87, "a*": -1, "b*": 1, "C*": 1}, "sunlight_absorbed_by_an_opaque_piece_percent": 30, "daylight_through_a_10_nm_film_percent": 19, "width_of_hyperbolic_range_eV": 0.0, "absorption_of_a_small_sphere_in_water_um2_per_um3": {"400 to 700 nm": 14, "700 to 1350 nm": 3.4}, "mean_interband_ε2_from_800_to_2500_nm": 53}, "ground_state": {"method": "r²SCAN", "program": "dft", "energy_above_hull_meV_per_atom": 55, "magnetic_order": "none"}, "notes_on_the_results": {"notes": ["The free electrons' plasma energy is 2.98 eV (3.1 across c and 2.8 along c). The plasmon is given for light polarised across c, where the crystal conducts best. With the transitions between bands, the lowest plasmon lies at 10.27 eV, where that polarisation's ε₁ rises through zero and ε₂, with the free electrons' part, is 0.54.", "For light polarised across c, the ε₂ of the transitions between bands is already over 1 at 0.3 eV, the lowest energy that is looked at, so no onset is given. A clear window, in which it stays under 1 just above the plasmon, is looked for only where the plasmon lies under 5 eV.", "The absorption of a small sphere of it in water has no strong, clear peak between 0.5 and 5 eV, but rises to 91 μm² per μm³ by 5 eV. The sphere's plasmon needs ε₁ near −3.5 and a small ε₂."]}, "run_times": {"this_property": ["r²SCAN single point with independent-particle optics (16 atoms, 144 k-points, 365 bands, k·p interpolation between the k-points): 6.1 min on 4 vCPUs (AMD EPYC)."]}}